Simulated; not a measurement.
{"formula": "Sc7Ge2Te2", "space_group": "Imm2", "property": "Bader charges", "method": {"name": "r²SCAN, with Bader's analysis of the density", "program": "our DFT code", "known_error": "In our tests on over 100 crystals, our DFT code's and VASP's mean charges of an element differed by 0.01 e in the median, and by about 0.3 e at most, in perchlorates, where our DFT code's match a calculation with all the electrons."}, "notes": ["Sites are numbered by element in the order of the structure's list, and are given only where an element's atoms differ by 0.05 e or more.", "A Bader charge is not an oxidation state: in a salt it's usually smaller, and in an alloy it also counts how the atoms share the space.", "Our own script averages the atoms' charges, and gives any maximum of the density on a bond between two like atoms of a non-metal or metalloid to those atoms.", "Electrons between the atoms, as in an electride, count as an atom's unless the density has a maximum there.", "The values leave out spin–orbit coupling.", "The remaining notes are on the crystal's structure and ground state.", "r²SCAN can give a metal moments that are too large, or that the real one lacks, and can choose the wrong order."], "values": {"mean_charges_e": {"Sc": 1.22, "Ge": -2.55, "Te": -1.73}, "charges_of_unlike_sites_e": {"Sc1": 1.12, "Sc2": 1.18, "Sc3": 1.18, "Sc4": 1.35, "Te1": -1.66, "Te2": -1.8}, "mean_basin_volumes_Å3": {"Sc": 14.7, "Ge": 34.2, "Te": 37.5}}, "structure": {"cell": {"a": 4.012, "b": 13.912, "c": 8.841}, "sites": [["Sc", "2a", 0, 0, 0], ["Sc", "4d", 0, 0.1297, 0.403], ["Sc", "4d", 0, 0.3171, 0.6139], ["Sc", "4d", 0, 0.3482, 0.2426], ["Ge", "4d", 0, 0.2349, 0.9222], ["Te", "2a", 0, 0, 0.6609], ["Te", "2b", 0, 0.5, 0.7604]], "relaxed_in": "r²SCAN", "starting_structure": "a calculated one from the Alexandria database"}, "ground_state": {"method": "r²SCAN", "program": "our DFT code", "energy_above_hull_meV_per_atom": 41, "magnetic_order": "antiferromagnetic"}, "run_times": {"this_property": ["Our DFT code, r²SCAN single point with Bader charges (22 atoms, 216 k-points, spin-polarised): 4.3 min on 16 vCPUs (AMD EPYC)."]}}